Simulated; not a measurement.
{"material": "amorphous SiO₂/largely crystalline HfO₂ with an oxide layer of Ti, at 3.6×10¹⁴ cations/cm²", "family": "thinner and thicker dipole layers between amorphous silica and largely crystalline hafnia", "design": {"dopant": "Ti", "codopant": null, "share": 50, "cations": 4}, "added_cations_1e14_per_cm2": {"Ti": 3.63}, "method": "Learned potentials made this structure. NEP89 quenched the two films, and PET-MAD relaxed them, and then, with every mass set to 25 u, melted the middle of the stack at 5000 K, held it at 3200 K for 4.5 ps, cooled it to 1400 K in 9 ps and then to 100 K, and relaxed it. r²SCAN at 500 eV (PAW, Γ point, dipole correction) then relaxed it for up to 12 steps, towards 0.12 eV/Å. Atoms tagged 0 stayed where the potentials put them, and those tagged 2 moved as one body. The undoped stacks' and crystalline oxides' values were calculated beforehand in the DFT code, with the same PAW files. A threshold shift is the vacuum step of a blank, which is the same stack with a layer of HfO₂, less this stack's. The blank's layer has as many cations as this one. What HSE06 adds to the blank is taken from a blank with eight. No cell was tested for whether bonds still join the silica to the hafnia.", "check_against_measurements": "At this dose the method failed its check. With La, Al and Y, mean shifts from the blank were 0.165 V off, where predicting no shift gives 0.166, though the three came out in the measured order. From the stack with no layer, which wasn't the check's zero, they were 0.05 V off. The measured values were interpolated or scaled from other doses, and the other elements and quantities are unchecked at this one. Measured with Ti alone, in other stacks: about +0.25 V for 1 nm of its oxide (Maeng et al., Applied Physics Letters 96, 082905, 2010).", "limits": "There is no silicon channel, gate metal or fixed charge, and the layer was put at the interface by hand. The potentials have no explicit long-range electrostatics. PET-MAD's energies favour large dipoles more than r²SCAN's do, so it probably exaggerates differences between layers. The slab's free faces can set its gap. The melt's height is fixed by an assumed volume for each oxide, which the added thickness mostly repeats.", "note": "This is one small glass. Its step scatters from glass to glass by 0.6 to 1.2 V, depending on the layer, so only the mean of many is a prediction. A state's shares are as the DFT code divides it among the atoms, and another division would give other shares.", "zero_of_the_shifts": "The blank only adds HfO₂ to HfO₂, which should shift nothing, yet its vacuum step lies 0.21 ± 0.05 V from that of the stack with no layer, for an unknown cause. So the zero of these shifts is unsure by about that much, and those from the blank were mostly more negative than the measured ones. This layer's mean shift is negative from the blank and positive from the stack with no layer, so the calculation doesn't show which way it moves a threshold.", "threshold_shift_of_all_cells_V": {"mean": -0.083, "standard_error": 0.065, "cells": 126, "mean_from_the_stack_with_no_layer": 0.122}, "r2SCAN": {"vacuum_step_hafnia_less_silica_eV": -3.498, "slab_gap_eV": 0.953, "highest_filled_state_shares": {"O": 0.95, "Si": 0.05, "Hf": 0.0, "Ti": 0.0}, "lowest_empty_state_shares": {"O": 0.2, "Si": 0.0, "Hf": 0.05, "Ti": 0.74}, "threshold_shift_V": 2.985, "largest_force_left_eV_per_angstrom": 0.102, "dopants": {"Ti": {"effective_coordination_number": 4.7, "oxygen_bond_angstrom": 1.882, "share_of_its_oxygens_on_Si": 0.53, "share_of_its_oxygens_on_Hf": 0.74}}, "Si_O_Si_bridges": 40, "oxygens_on_one_Si": 18, "O_O_bonds": 0}, "structure_from_the_learned_potentials": {"cell_angstrom": [10.5, 10.5, 28.0], "elements": "O O O Si O O Si O O Si Si Si O O Si Si O Si O Si O Si Si Si O O Si O Si O O O Si Si O O Si O O Si O O Si O O O O O O O O O O Si O Si Si O O Si O O O O O O O O Si O O O O Hf Hf O O O O O O O O Hf Hf O O Hf O O O Hf O O O O Hf Hf O O O O Hf O Hf O O O Hf O Hf Hf O O O O O Hf Hf Hf O O O Hf Hf O O Hf O Hf O O O Hf O Hf O O O O Hf O Hf O O Ti Ti O Ti O O O O Ti O O", "tags": "011011110011110001000010000011011101011110111101000011001110011110001010212112212221211212111111112222111222212212111221122122111222221121122211111111111111", "positions_angstrom": [[9.99, 1.163, 5.454], [7.111, 1.08, 10.999], [1.094, 8.899, 11.3], [6.334, 0.602, 7.244], [10.16, 8.358, 9.389], [5.258, 4.798, 12.051], [8.083, 2.393, 11.057], [3.184, 3.227, 12.512], [8.33, 4.993, 7.947], [7.31, 4.896, 9.211], [0.287, 2.332, 9.46], [4.22, 8.803, 9.847], [5.201, 9.939, 10.468], [0.768, 3.773, 10.044], [10.016, 8.405, 7.835], [2.273, 7.023, 7.064], [2.165, 5.665, 6.166], [7.883, 7.345, 11.147], [5.89, 4.426, 8.53], [10.462, 2.546, 6.243], [2.137, 4.033, 8.235], [7.879, 7.685, 6.021], [4.369, 3.852, 15.58], [8.198, 4.75, 6.33], [9.816, 9.944, 7.334], [5.176, 10.099, 6.692], [4.969, 8.501, 6.914], [7.59, 0.715, 6.226], [1.103, 1.93, 18.064], [7.394, 6.334, 9.96], [8.616, 7.689, 7.458], [4.931, 7.392, 13.567], [8.01, 3.153, 14.205], [0.271, 7.622, 10.676], [2.608, 6.528, 8.589], [7.584, 3.748, 10.332], [9.007, 10.452, 6.009], [2.542, 0.368, 11.919], [3.265, 4.749, 10.341], [6.764, 10.218, 10.188], [2.839, 9.564, 9.507], [3.49, 7.952, 6.47], [3.546, 7.354, 12.655], [9.452, 7.287, 11.564], [9.434, 1.974, 10.327], [9.476, 3.276, 14.848], [8.546, 9.016, 5.257], [8.134, 2.662, 12.674], [6.987, 0.029, 8.609], [0.841, 7.789, 7.113], [8.214, 6.169, 5.487], [1.482, 3.083, 5.883], [3.889, 7.845, 11.165], [3.628, 4.608, 11.856], [6.249, 7.796, 6.176], [5.566, 3.624, 7.131], [1.908, 5.099, 9.491], [7.542, 8.888, 10.711], [1.129, 0.954, 9.83], [2.477, 4.132, 6.651], [10.492, 2.224, 7.826], [7.716, 0.418, 17.279], [7.113, 2.046, 15.128], [2.635, 8.102, 13.867], [4.51, 2.428, 14.768], [5.664, 2.043, 7.444], [4.088, 3.887, 6.503], [4.992, 8.235, 8.503], [1.826, 10.229, 10.615], [6.736, 4.058, 6.083], [1.004, 6.229, 10.402], [9.41, 3.754, 5.9], [3.668, 0.46, 20.729], [9.159, 0.354, 18.693], [2.256, 5.717, 21.214], [7.265, 4.593, 14.29], [2.486, 9.15, 19.044], [8.877, 2.219, 22.694], [8.878, 9.214, 22.695], [5.427, 7.44, 16.805], [1.141, 0.468, 20.929], [6.392, 3.969, 20.929], [0.819, 9.218, 22.741], [6.674, 5.696, 17.436], [10.172, 0.467, 22.321], [7.932, 3.984, 17.278], [0.129, 0.652, 17.292], [2.257, 9.217, 21.214], [7.772, 5.739, 19.119], [8.878, 5.719, 22.696], [6.232, 9.466, 15.391], [9.403, 3.949, 18.696], [5.17, 9.198, 18.699], [0.504, 3.279, 17.274], [2.994, 6.874, 16.374], [5.016, 2.239, 18.795], [3.777, 7.44, 18.36], [6.684, 2.271, 17.513], [8.92, 7.462, 20.736], [3.627, 9.215, 22.687], [8.92, 0.463, 20.738], [0.818, 2.218, 22.742], [4.372, 8.5, 15.232], [0.892, 5.558, 14.903], [0.817, 3.625, 15.333], [6.393, 0.47, 20.928], [3.667, 3.964, 20.731], [1.139, 3.967, 20.926], [4.92, 7.467, 22.316], [3.002, 3.864, 16.491], [7.508, 9.218, 21.222], [2.255, 2.218, 21.213], [7.893, 9.148, 19.112], [6.066, 2.218, 22.742], [4.722, 5.146, 14.744], [10.294, 5.701, 18.502], [4.238, 10.437, 14.24], [4.92, 0.466, 22.314], [10.172, 3.967, 22.32], [3.033, 1.509, 13.393], [10.369, 2.074, 19.206], [1.142, 7.467, 20.928], [6.393, 7.469, 20.931], [3.755, 4.073, 18.556], [4.92, 3.967, 22.315], [6.067, 5.717, 22.743], [3.338, 9.267, 16.818], [6.723, 9.067, 17.394], [5.448, 3.917, 16.877], [7.507, 2.218, 21.221], [3.625, 2.216, 22.684], [3.627, 5.719, 22.686], [0.82, 5.716, 22.74], [10.172, 7.466, 22.32], [10.397, 9.075, 18.605], [9.29, 7.36, 18.717], [3.669, 7.463, 20.729], [1.564, 2.019, 14.529], [5.095, 5.738, 18.65], [8.917, 3.966, 20.738], [7.507, 5.718, 21.222], [6.067, 9.22, 22.742], [3.999, 0.379, 18.554], [2.646, 5.753, 19.004], [2.93, 5.871, 12.653], [1.366, 9.612, 17.424], [1.654, 7.126, 15.236], [2.345, 2.563, 19.069], [6.058, 5.67, 13.368], [0.746, 8.43, 16.156], [7.862, 2.187, 19.114], [5.23, 0.83, 16.838], [7.16, 6.816, 12.497], [5.657, 0.783, 15.093], [7.945, 7.393, 17.158], [2.331, 0.879, 17.481]]}, "structure_after_r2SCAN": {"cell_angstrom": [10.5, 10.5, 28.0], "elements": "O O O Si O O Si O O Si Si Si O O Si Si O Si O Si O Si Si Si O O Si O Si O O O Si Si O O Si O O Si O O Si O O O O O O O O O O Si O Si Si O O Si O O O O O O O O Si O O O O Hf Hf O O O O O O O O Hf Hf O O Hf O O O Hf O O O O Hf Hf O O O O Hf O Hf O O O Hf O Hf Hf O O O O O Hf Hf Hf O O O Hf Hf O O Hf O Hf O O O Hf O Hf O O O O Hf O Hf O O Ti Ti O Ti O O O O Ti O O", "tags": "011011110011110001000010000011011101011110111101000011001110011110001010212112212221211212111111112222111222212212111221122122111222221121122211111111111111", "positions_angstrom": [[9.99, 1.163, 5.454], [7.156, 1.086, 11.016], [1.145, 8.972, 11.28], [6.334, 0.602, 7.244], [10.199, 8.338, 9.385], [5.411, 4.831, 11.948], [8.143, 2.391, 11.002], [3.351, 3.273, 12.542], [8.33, 4.993, 7.947], [7.31, 4.896, 9.211], [0.334, 2.374, 9.437], [4.265, 8.835, 9.83], [5.254, 9.938, 10.5], [0.77, 3.82, 10.052], [10.016, 8.405, 7.835], [2.273, 7.023, 7.064], [2.165, 5.665, 6.166], [7.989, 7.376, 11.101], [5.89, 4.426, 8.53], [10.462, 2.546, 6.243], [2.137, 4.033, 8.235], [7.879, 7.685, 6.021], [4.769, 3.859, 15.458], [8.198, 4.75, 6.33], [9.816, 9.944, 7.334], [5.176, 10.099, 6.692], [4.969, 8.501, 6.914], [7.59, 0.715, 6.226], [1.587, 2.002, 17.899], [7.432, 6.331, 9.977], [8.616, 7.689, 7.458], [5.139, 7.396, 13.438], [8.32, 3.25, 14.106], [0.365, 7.656, 10.67], [2.608, 6.528, 8.589], [7.607, 3.739, 10.309], [9.007, 10.452, 6.009], [2.677, 0.396, 11.888], [3.314, 4.733, 10.326], [6.81, 10.228, 10.185], [2.898, 9.611, 9.491], [3.49, 7.952, 6.47], [3.707, 7.366, 12.606], [9.542, 7.311, 11.546], [9.479, 1.956, 10.276], [9.84, 3.341, 14.623], [8.546, 9.016, 5.257], [8.266, 2.709, 12.607], [6.987, 0.029, 8.609], [0.841, 7.789, 7.113], [8.214, 6.169, 5.487], [1.482, 3.083, 5.883], [3.947, 7.836, 11.107], [3.772, 4.634, 11.812], [6.249, 7.796, 6.176], [5.566, 3.624, 7.131], [1.942, 5.114, 9.493], [7.615, 8.91, 10.693], [1.223, 1.032, 9.84], [2.477, 4.132, 6.651], [10.492, 2.224, 7.826], [8.196, 0.47, 17.112], [7.515, 2.122, 15.075], [2.893, 8.17, 13.84], [4.915, 2.456, 14.621], [5.664, 2.043, 7.444], [4.088, 3.887, 6.503], [4.992, 8.235, 8.503], [1.897, 10.286, 10.594], [6.736, 4.058, 6.083], [1.127, 6.268, 10.477], [9.41, 3.754, 5.9], [4.211, 0.527, 20.558], [9.646, 0.431, 18.525], [2.798, 5.783, 21.043], [7.55, 4.668, 14.28], [3.023, 9.21, 18.895], [9.419, 2.285, 22.522], [9.421, 9.281, 22.524], [5.919, 7.502, 16.587], [1.683, 0.534, 20.757], [6.934, 4.035, 20.758], [1.361, 9.284, 22.569], [7.188, 5.757, 17.212], [10.715, 0.533, 22.15], [8.414, 4.041, 17.104], [0.61, 0.703, 17.135], [2.799, 9.283, 21.043], [8.29, 5.815, 18.928], [9.42, 5.785, 22.525], [6.663, 9.542, 15.205], [9.894, 4.023, 18.516], [5.68, 9.247, 18.487], [0.922, 3.314, 17.078], [3.459, 6.896, 16.309], [5.516, 2.283, 18.637], [4.292, 7.472, 18.176], [7.162, 2.322, 17.334], [9.462, 7.528, 20.565], [4.169, 9.281, 22.516], [9.463, 0.529, 20.566], [1.36, 2.284, 22.57], [4.799, 8.567, 15.07], [1.256, 5.594, 14.919], [1.173, 3.621, 15.133], [6.935, 0.536, 20.757], [4.21, 4.031, 20.56], [1.682, 4.033, 20.755], [5.462, 7.533, 22.144], [3.44, 3.844, 16.408], [8.051, 9.285, 21.05], [2.797, 2.285, 21.042], [8.39, 9.2, 18.928], [6.608, 2.284, 22.571], [4.977, 5.185, 14.629], [10.803, 5.771, 18.345], [4.643, 10.474, 14.083], [5.462, 0.533, 22.143], [10.715, 4.033, 22.149], [3.34, 1.489, 13.309], [10.879, 2.14, 19.061], [1.684, 7.533, 20.756], [6.936, 7.535, 20.759], [4.255, 4.124, 18.38], [5.462, 4.033, 22.144], [6.609, 5.783, 22.572], [3.761, 9.326, 16.64], [7.229, 9.115, 17.179], [5.909, 3.959, 16.698], [8.049, 2.285, 21.049], [4.168, 2.282, 22.513], [4.169, 5.785, 22.514], [1.362, 5.782, 22.569], [10.715, 7.533, 22.149], [10.911, 9.177, 18.567], [9.807, 7.439, 18.523], [4.212, 7.529, 20.558], [1.935, 1.922, 14.546], [5.621, 5.802, 18.439], [9.46, 4.032, 20.566], [8.05, 5.784, 21.051], [6.609, 9.286, 22.571], [4.509, 0.416, 18.377], [3.174, 5.808, 18.87], [3.105, 5.882, 12.66], [1.842, 9.661, 17.325], [2.049, 7.138, 15.236], [2.819, 2.673, 18.9], [6.275, 5.66, 13.265], [1.123, 8.397, 16.192], [8.374, 2.254, 18.936], [5.689, 0.876, 16.671], [7.336, 6.875, 12.504], [6.074, 0.84, 14.913], [8.459, 7.456, 16.96], [2.812, 0.933, 17.378]]}, "run_times": ["melt and quench of 2 cells with the learned potential PET-MAD, 64 runs (156 atoms): 2,020 to 5,730 s each on 4 vCPUs (AMD EPYC, Intel Xeon).", "r²SCAN relaxation, 128 runs (156 atoms): 102 to 724 s each on 16 vCPUs (AMD EPYC, Intel Xeon).", "HSE06 single point, 4 runs (156 atoms): 364 to 575 s each on 16 vCPUs (AMD EPYC)."]}